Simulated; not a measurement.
{"formula": "PbAl12O19", "space_group": "P6_3/mmc", "property": "effective masses", "method": {"name": "r²SCAN without spin–orbit coupling or phonons, as the bare bands' conductivity masses, averaged over each edge's carriers at 300 K", "program": "The DFT code and BoltzTraP2 26.3.1", "known_error": "Without spin–orbit coupling, masses in compounds of Tl, Pb, Bi, Po or At can be far off, and in our tests on two lead chalcogenides were about four times the measured ones or more."}, "notes": ["A carrier's mass is the harmonic mean over directions.", "The distance to the next band is the least at one k-point, among the states within 0.1 eV of the edge.", "Spin–orbit coupling on its heavy atoms can change the masses markedly.", "Values are capped at 50 mₑ. A heavier mass is only rough, and the interpolation's noise can make it far too light.", "The remaining notes are on the crystal's structure and ground state.", "The gap in r²SCAN is typically 20 to 30% too narrow, by our tests.", "With spin–orbit coupling a gap in r²SCAN is usually too narrow, so it needn't be nearer the real one than the gap without."], "caution": "The crystal's structure or ground state is in some doubt; see the notes after the results.", "structure": {"cell": {"a": 5.579, "c": 21.957}, "sites": [["Pb", "2c", "1/3", "2/3", 0.25], ["Al", "2a", 0, 0, 0], ["Al", "2b", 0, 0, 0.25], ["Al", "4f", "1/3", "2/3", 0.5285], ["Al", "4f", "1/3", "2/3", 0.6904], ["Al", "12k", 0.168, 0.336, 0.1085], ["O", "4e", 0, 0, 0.1494], ["O", "4f", "1/3", "2/3", 0.0541], ["O", "6h", 0.8179, 0.6358, 0.25], ["O", "12k", 0.1547, 0.3094, 0.5519], ["O", "12k", 0.4986, 0.9972, 0.1474]], "relaxed_in": "r²SCAN", "starting_structure": "a calculated one from the Materials Cloud three-dimensional crystals database, as copied in the data set Massive Atomic Diversity"}, "values": {"electron_mass_mₑ": 0.62, "electron_masses_by_direction_mₑ": {"in the ab plane": 0.41, "along c": 32}, "electron_density_of_states_mass_mₑ": 2.3, "effective_density_of_conduction_states_at_300_K_per_cm3": 8.9e+19, "conduction_bottom_at": "M", "distance_to_the_next_conduction_band_eV": 0.0, "hole_mass_mₑ": 2.2, "hole_masses_by_direction_mₑ": {"in the ab plane": 1.5, "along c": "over 50"}, "hole_density_of_states_mass_mₑ": 5.4, "effective_density_of_valence_states_at_300_K_per_cm3": 3.2e+20, "valence_top_at": "K", "distance_to_the_next_valence_band_eV": 0.0}, "ground_state": {"method": "r²SCAN", "program": "dft", "energy_above_hull_meV_per_atom": 6, "magnetic_order": "none"}, "notes_on_the_results": {"notes": ["Holes, whose edge lies at K: 1.50 mₑ in the ab plane and 120 along c, with a harmonic mean of 2.24. Their density-of-states mass, with all bands and valleys, is 5.43 mₑ. Two bands meet at the edge, to within 5 meV.", "The remaining notes are on the crystal's structure and ground state.", "The ground state's band edges weren't searched for again with spin–orbit coupling, so its gap with that may be too wide."]}, "run_times": {"this_property": ["r²SCAN single point with band energies, 6 runs (64 atoms, 32 k-points): from 11 s (bands at 1 k-point) to 2.0 min (bands at 320 k-points) on 16 vCPUs (AMD EPYC), summing to 5.2 min.", "BoltzTraP2, band interpolation and Boltzmann transport (64 atoms, 6 bands, 221 irreducible k-points): 3 s on 4 vCPUs (AMD EPYC).", "Together these used 83 vCPU-minutes."]}}